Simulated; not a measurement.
{"formula": "CsBaPdO3", "space_group": "C2/m", "property": "magnetic ground state among collinear orders", "method": {"name": "r²SCAN", "program": "dft", "known_error": "On insulators without a U in our tests, it told rightly whether a magnet has a net moment or is an antiferromagnet in 124 of 135, missed measured ordered moments by 0.4 μB on average, and gave an order to 9 of 22 that really have none. Its competing phases and elements may have used any of our builds. Put on one zero, their energies agreed within 0.13 meV per atom in nine of ten, but about one magnetic run in fifty ended in another state."}, "notes": ["The moments are spins alone, and a site's is that within a sphere whose radius is about 0.4 of its atom's shortest bond.", "A label such as O2 counts that element's sites, in the structure's order."], "caution": "Some of these results are doubtful; see the notes after them.", "values": {"magnetic_order": "antiferromagnetic", "kind_of_order_is_decided_in_this_method": true, "net_moment_μB_per_formula_unit": 0.0, "site_moments_μB": {"Pd": [0.27, -0.27], "O2": [0.22, -0.22], "O3": [0.25, -0.25]}, "list_of_orders": [{"order": "the ground state's order (spins opposed in all of the Pd–Pd pairs at 3.72 Å, all at 4.04 Å, all at 4.72 Å and half at 7.19 Å)", "energy_meV_per_magnetic_atom": -7.1}, {"order": "spins opposed in all of the Pd–Pd pairs at 3.72 Å, all at 4.04 Å, none at 4.72 Å and half at 7.19 Å", "energy_meV_per_magnetic_atom": -5.3}, {"order": "parallel spins", "energy_meV_per_magnetic_atom": 0}, {"order": "spins opposed in none of the Pd–Pd pairs at 3.72 Å, none at 4.04 Å, all at 4.72 Å and none at 7.19 Å", "energy_meV_per_magnetic_atom": 0.3}]}, "structure": {"cell": {"a": 14.257, "b": 4.057, "c": 8.422, "beta": 106.19}, "sites": [["Cs", "4i", 0.1423, 0, 0.0671], ["Ba", "4i", 0.1496, 0, 0.5789], ["Pd", "4i", 0.494, 0, 0.7189], ["O", "4i", 0.0055, 0, 0.3082], ["O", "4i", 0.351, 0, 0.6422], ["O", "4i", 0.3642, 0, 0.2135]], "relaxed_in": "r²SCAN", "starting_structure": "a calculated one from the Alexandria database"}, "ground_state": {"method": "r²SCAN", "program": "dft", "energy_above_hull_meV_per_atom": 81}, "notes_on_the_results": {"notes": ["By their coarse meshes of k-points, the list's energies can be several meV off.", "Spins are opposed in all of the Pd–Pd pairs at 3.74 Å and in all at 4.06 Å. The pairs that O bridges at over 140° are Pd–O–Pd at 4.06 Å (167°), all opposed.", "This is the lowest state found from 14 collinear starts. The list's distances and energies, per Pd, are from rougher runs with fewer k-points, on the structure relaxed from parallel spins. With the two compared states relaxed and with the full k-points, this state lies 11.0 meV per Pd below parallel spins. The list leaves out further states, from +1.0 up.", "In r²SCAN, a gap as narrow as this crystal's is often half the real one, or less."]}}